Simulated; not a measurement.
{"formula": "Sc4O4Se3", "space_group": "Amm2", "property": "Seebeck coefficient against doping and temperature", "of": {"carriers": "holes"}, "method": {"name": "Boltzmann equation at a constant relaxation time, on HSE06's bands with spin–orbit coupling, as our own script fitted them to its levels and r²SCAN's", "program": "The DFT code and BoltzTraP2 26.3.1", "known_error": "In our tests on 16 doped crystals with gaps under 1 eV in r²SCAN, it missed 66 measured coefficients by 20 μV/K in the median, and nine in ten by under 70. Our checks add no k-points between the lines that a note describes, so a value can occasionally be off by several times what they show, above all where many bands cross near an edge, as in a supercell."}, "notes": ["Each mass is that of one parabolic band with as many holes and the same conductivity or Seebeck coefficient.", "While one sign of carrier conducts, the coefficient depends on how the relaxation time changes with energy, and not on its length. The second set of values has scattering in proportion to the density of states, which in doped crystals missed measurements by more, nearly always falling short, and sometimes had the wrong sign.", "The highest power factor is sought among the dopings of 10¹⁷ to 10²¹ per cm³ that give the coefficient the carriers' own sign, and leave the Fermi level within 0.5 eV of the gap.", "Doping only moves the Fermi level in the static crystal's bands, which is crude at 10²¹ per cm³. Phonon drag and polarons are left out, and whether the crystal can be so doped or so heated isn't calculated."], "caution": "Some of these results are doubtful; see the notes after them.", "structure": {"cell": {"a": 8.048, "b": 3.58, "c": 11.667}, "sites": [["Sc", "2a", 0, 0, 0.0093], ["Sc", "2b", 0.5, 0, 0], ["Sc", "4c", 0.2411, 0, 0.3462], ["O", "2a", 0, 0, 0.4236], ["O", "2b", 0.5, 0, 0.4063], ["O", "4c", 0.246, 0, 0.9388], ["Se", "2a", 0, 0, 0.6968], ["Se", "4c", 0.3492, 0, 0.6712]], "relaxed_in": "r²SCAN", "starting_structure": "a calculated one, made by putting other elements into a structure from the Materials Project or the Crystallography Open Database and relaxing it with the learned potential PET-OMat"}, "values": {"net_doping_per_cm3": [1e+18, 1e+19, 1e+20, 1e+21], "seebeck_coefficient_microvolt_per_K": {"300 K": [553, 355, 160, null], "600 K": [622, 424, 228, null], "900 K": [666, 469, 273, 103]}, "seebeck_coefficient_with_scattering_by_density_of_states_microvolt_per_K": {"300 K": [526, 329, 141, null], "600 K": [596, 398, 202, null], "900 K": [634, 438, 242, null]}, "seebeck_coefficient_by_axis_microvolt_per_K": {"a": {"300 K": [null, null, null, null], "600 K": [null, null, null, null], "900 K": [664, 468, 272, 104]}, "b": {"300 K": [null, null, null, null], "600 K": [null, null, null, null], "900 K": [null, null, null, null]}, "c": {"300 K": [null, null, null, null], "600 K": [null, null, null, null], "900 K": [null, null, null, null]}}, "conductivity_over_relaxation_time_1e18_per_ohm_m_s": {"300 K": [0.13, 1.3, 13, 100], "600 K": [0.12, 1.2, 12, null], "900 K": [0.12, 1.1, 11, null]}, "conductivity_over_relaxation_time_by_axis_1e18_per_ohm_m_s": {"a": {"300 K": [null, null, null, 260], "600 K": [null, null, null, 260], "900 K": [0.3, 3.0, 29, 260]}, "b": {"300 K": [null, null, null, null], "600 K": [null, null, null, null], "900 K": [null, null, null, null]}, "c": {"300 K": [null, null, null, null], "600 K": [null, null, null, null], "900 K": [null, null, null, null]}}, "undoped_seebeck_coefficient_microvolt_per_K": {"600 K": null, "900 K": null}, "undoped_seebeck_coefficient_with_scattering_by_density_of_states_microvolt_per_K": {"600 K": null, "900 K": -240}, "undoped_seebeck_coefficient_by_axis_microvolt_per_K": {"a": {"600 K": null, "900 K": null}, "b": {"600 K": null, "900 K": null}, "c": {"600 K": null, "900 K": null}}, "undoped_conductivity_over_relaxation_time_1e18_per_ohm_m_s": {"600 K": 4.3e-05, "900 K": 0.0063}, "undoped_conductivity_over_relaxation_time_by_axis_1e18_per_ohm_m_s": {"a": {"600 K": null, "900 K": 0.017}, "b": {"600 K": null, "900 K": null}, "c": {"600 K": null, "900 K": null}}, "undoped_carriers_of_each_sign_per_cm3": {"600 K": 160000000000000.0, "900 K": 2.5e+16}, "fermi_level_below_the_valence_band_top_eV": {"300 K": [-0.1, -0.04, 0.04, 0.25], "600 K": [-0.25, -0.13, 0.0, 0.25], "900 K": [-0.42, -0.24, -0.05, 0.23]}, "conductivity_mass_in_electron_masses": {"300 K": [0.22, 0.22, 0.22, 0.27], "600 K": [0.23, 0.23, 0.24, null], "900 K": [0.24, 0.25, 0.25, null]}, "seebeck_mass_in_electron_masses": {"300 K": [1.6, 1.6, 1.4, null], "600 K": [1.4, 1.4, 1.3, null], "900 K": [1.3, 1.3, 1.3, 1.2]}, "highest_power_factor_over_relaxation_time_1e10_W_per_m_K2_s": {"300 K": null, "600 K": null, "900 K": null}, "doping_at_that_power_factor_per_cm3": {"300 K": null, "600 K": null, "900 K": null}, "seebeck_coefficient_at_that_power_factor_microvolt_per_K": {"300 K": null, "600 K": null, "900 K": null}, "gap_of_these_bands_eV": 1.39}, "ground_state": {"method": "r²SCAN", "program": "dft", "energy_above_hull_meV_per_atom": 49, "magnetic_order": "none"}, "notes_on_the_results": {"notes": ["The bands are r²SCAN's, corrected by a fit to HSE06's own levels at 53 k-points. Near the edges the fit misses a point that is left out of it by about 7 meV, on average.", "The bands have a gap of 1.39 eV, against a gap of 0.89 eV in r²SCAN with spin–orbit coupling.", "Within 0.3 eV of their top, the valence bands have maxima at the zone-boundary point k = (0.5, 0, 0) (one valley) and at the zone-boundary point k = (0.5, 0.5, 0.5) (one valley, 0.02 eV lower). Here k is in the reciprocal axes of the conventional cell. Valleys with a barrier of under 15 meV between them count as one. Where two bands cross, the interpolation can make the crossing look like a valley.", "The sums count the calculated bands' states within 1.2 eV of the band edges, with BoltzTraP2's limit on the Fermi function's argument (fd._FD_XMAX) set to 60. For the second set, our script finds the mean squared velocity at each energy in bins of 0.005 meV, on up to eight randomly shifted k-meshes.", "BoltzTraP2 interpolated the bands from 4,454 k-points that symmetry leaves distinct, and misses further points near the edges by about 1 meV. The crystal's lattice planes lie up to 8.0 Å apart, so each k-point near a band edge was put on a line of 12 across the zone, at right angles to those planes. As a check, the sums were repeated with lines of half as many, and with a Fourier series that is smoother from one line to the next, each time with other random shifts. That changes the given tables of Seebeck coefficients and conductivities by 5% or less, with a coefficient's size taken as at least 86 μV/K and at most 500. Any that it changes by over 5%, or doesn't give, is null, as is an axis's coefficient wherever its conductivity is. So is any mass or power factor that rests on one, or itself changes by over 10%, or whose best doping isn't settled. The values along an axis are null wherever it conducts under 2% as well as the best, since the fit's errors of a few meV can exceed the bands' own dispersion along it.", "The undoped values hang on the gap, and the coefficient above all on the assumption that electrons and holes have the same relaxation time. At 600 and 900 K they hold only for a perfect crystal, since a real one's defects can outnumber so few carriers. At 300 K so few carriers cross the gap that they aren't given.", "The values without an axis are for grains of all orientations side by side. It can conduct under 5% as well along c as it does at best, so the coefficient there is of little use, and a few carriers of the other sign can set it.", "The remaining notes are on the crystal's structure and ground state.", "At its size, the gap in r²SCAN is typically 20 to 40% too narrow, by our tests, and can be under half the real one."]}, "run_times": {"this_property": ["r²SCAN+SOC single point with band energies, 13 runs (11 atoms, 120 k-points): from 14 s (bands at 8 k-points) to 79 s (bands at 82 k-points) on 16 vCPUs, summing to 5.6 min.", "Gaussian-process model of a hybrid's correction to the bands, 4 runs: 4 s each on 4 vCPUs (AMD EPYC), summing to 16 s.", "HSE06+SOC single point with band energies, 3 runs (11 atoms, 24 k-points, light settings): from 1.8 min (bands at 18 k-points) to 1.8 min (bands at 12 k-points) on 16 vCPUs, summing to 5.3 min.", "r²SCAN+SOC single point with band energies, 32 runs (11 atoms, 120 k-points): from 43 s to 2.4 min (both of those: bands at 117 k-points) on 16 vCPUs (Intel Xeon), summing to 42 min.", "BoltzTraP2, band interpolation and Boltzmann transport, 2 runs (11 atoms, 10 bands): 2.5 min (2,937 irreducible k-points) and 6.7 min (4,454 irreducible k-points) on 16 vCPUs (AMD EPYC).", "BoltzTraP2, band interpolation and Boltzmann transport (11 atoms, 10 bands, 4,454 irreducible k-points): 2.7 min on 4 vCPUs (Intel Xeon).", "BoltzTraP2, band interpolation and search for valleys (11 atoms, 10 bands, 705 irreducible k-points): 31 s on 4 vCPUs (AMD EPYC).", "Together these used 17 vCPU-hours."]}}